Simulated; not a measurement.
{"formula": "NaP", "space_group": "P2_12_12_1", "property": "point defect", "of": {"defect": "Na vacancy", "site": ["Na", "4a", 0.1557, 0.3349, 0.7843]}, "method": {"name": "HSE06 supercell at one k-point, with the atoms held where r²SCAN left them after a search in PBEsol, and corrected for its size", "program": "VASP 6.6.1, with our DFT code for the band gap and the permittivities, and pydefect 0.10.1 for the correction"}, "notes": ["Charges from +3 to −1 were calculated, in a supercell of 64 atoms whose images lie 11.7 Å apart. There, at one mean-value k-point, away from Γ, VASP relaxed nine defect structures with PBEsol, and then, with r²SCAN, the best at each charge that the defect held. A relaxation stops, often at its first step in the second functional, once it is predicted to gain under 4 meV more in the first or 8 meV in the second, and that gain is counted. One that runs out of steps may have up to 50 meV left. The size correction (after Kumagai and Oba) uses a static permittivity of 10.4 to 14.3 by axis. Of two sites it is on the one that is lowest at a charge of +1, by 0.10 eV in PBEsol. Its other charges were started only there, and on another site its levels may differ.", "A shallow level's depth isn't the hybrid's own, since the model takes its mass and permittivity from the study in r²SCAN.", "The remaining notes are on the crystal's structure and ground state.", "The gap in r²SCAN is typically 20 to 30% too narrow, by our tests."], "caution": "Some of these results are doubtful; see the notes after them.", "structure": {"cell": {"a": 5.605, "b": 6.02, "c": 10.084}, "sites": [["Na", "4a", 0.1149, 0.1125, 0.4185], ["Na", "4a", 0.1557, 0.3349, 0.7843], ["P", "4a", 0.1121, 0.5566, 0.5338], ["P", "4a", 0.1543, 0.1798, 0.1166]], "relaxed_in": "r²SCAN", "starting_structure": "a measured one from the Crystallography Open Database"}, "values": {"host_band_gap_eV": 1.55, "stable_charges": [0, -1], "transition_levels": [{"charges": "0/-1", "above_valence_band_eV": 0.06, "below_conduction_band_eV": 1.49, "kind": "shallow acceptor"}]}, "ground_state": {"method": "r²SCAN", "program": "our DFT code", "energy_above_hull_meV_per_atom": 0, "magnetic_order": "none"}, "notes_on_the_results": {"notes": ["VASP then ran HSE06 on two of the defect's structures and on the perfect cell, with the atoms held. Those are the states that were stable in r²SCAN or might become so, and the hybrid hasn't tested any other charge. The valence-band top is the perfect cell's highest level, moved by r²SCAN's step from its k-point to the true top, and the gap of 1.6 eV is HSE06's by our DFT code.", "As the Fermi level rises through the gap, the defect's charge goes from 0 to −1. (0/−1) is shallow: no deeper state of its hole was found, and a hydrogen-like model with a calculated band mass of 0.72 free-electron masses binds it by roughly 0.061 eV. No positive state was found to be stable in the gap.", "Counting from the valence-band top, the study from r²SCAN's energies, in the same gap, has (0/−1) shallow, about 0.061 eV from the valence-band top by a hydrogen-like model.", "At a charge of −1, its 6 nearest P (at first 2.87 to 3.48 Å away) move by under 0.05 Å on average, and its 2 nearest Na (at first 3.28 to 3.30 Å away) move about 0.25 Å inwards.", "Another form of this crystal is 4 meV per atom lower, so this one may be unstable to a distortion that this supercell can't hold."], "on_the_method": {"known_error": "This sort of defect wasn't checked systematically, but donors' levels deeper than 0.1 eV were 0.3 eV from measured ones on average, and anion vacancies' 0.5 eV."}}, "run_times": {"this_property": ["Our DFT code, r²SCAN single point (16 atoms, 36 k-points): 12 s on 4 vCPUs (AMD EPYC).", "Our DFT code, HSE06 single point (16 atoms, 75 k-points): 2.2 min on 16 vCPUs (AMD EPYC).", "Our DFT code, r²SCAN single point with band energies (16 atoms, 75 k-points, bands at 4 k-points): 16 s on 4 vCPUs (AMD EPYC).", "Our DFT code, r²SCAN DFPT Γ-point phonons, permittivity and Born charges with their ground state (16 atoms, 64 k-points, further k-points of its own for the field's response): 80 s on 16 vCPUs (AMD EPYC).", "pydefect, finite-size charge corrections, 9 runs: 2 to 3 s each on 4 vCPUs, summing to 19 s.", "Its runs, timed or not, include those on the perfect crystal, and the semilocal search for the defect's structures."]}}